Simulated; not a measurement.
{"formula": "Ca3Au4Sb2", "space_group": "C2/m", "property": "Mössbauer parameters", "of": {"nucleus": "197Au"}, "method": {"name": "r²SCAN", "program": "dft", "known_error": "Those of linear gold(I) were 11 to 38% too small, and those of square-planar gold(III) up to 1.9 mm/s off, most of all where the measured one is near zero."}, "notes": ["Spin–orbit coupling is left out, which can move the gradients at and beside Au and Sb. In our tests it moved some heavy elements' by next to nothing, and Bi's in Bi₂Se₃ by over half.", "The line was fitted to shifts from −1.47 to +2.45 mm/s, so one outside that range may be further off."], "values": {"sites": {"Au1": {"isomer_shift_mm_per_s": null, "quadrupole_splitting_mm_per_s": 3.96, "Vzz_1e21_V_per_m2": 37.3, "asymmetry": 0.1, "Vzz_axis": "at 90° to its shortest bond (to Sb)"}, "Au2": {"isomer_shift_mm_per_s": null, "quadrupole_splitting_mm_per_s": 3.49, "Vzz_1e21_V_per_m2": 32.7, "asymmetry": 0.22, "Vzz_axis": "at 90° to its shortest bond (to Au)"}}}, "structure": {"cell": {"a": 11.281, "b": 4.608, "c": 9.093, "beta": 111.33}, "sites": [["Ca", "2a", 0, 0, 0], ["Ca", "4i", 0.3382, 0, 0.3308], ["Au", "4i", 0.0549, 0, 0.3907], ["Au", "4i", 0.2791, 0, 0.9437], ["Sb", "4i", 0.3884, 0, 0.7218]], "relaxed_in": "r²SCAN", "starting_structure": "a calculated one from the Alexandria database"}, "ground_state": {"method": "r²SCAN", "program": "dft", "energy_above_hull_meV_per_atom": 23, "magnetic_order": "none"}, "notes_on_the_results": {"notes": ["The parameters are for atoms at rest. Velocities are for the γ ray of 77.3 keV. The splitting has the sign of eQVzz, for the ground level's tabulated quadrupole moment Q of +547 mb (Stone, IAEA, INDC(NDS)-0833, 2021). A site's number counts its element's sites in the structure's order.", "At Au1 the isomer shift comes out as +3.38 mm/s.", "At Au2 the isomer shift comes out as +3.98 mm/s.", "By Löwdin's projections in the DFT code, Au1's d orbitals hold 9.70 electrons, and dxy + dx²−y² − (dxz + dyz)/2 − dz² is −0.07, with z along the axis of Vzz; Au2's d orbitals hold 9.72 electrons, and dxy + dx²−y² − (dxz + dyz)/2 − dz² is −0.06, with z along the axis of Vzz. These counts move charge from anions to cations, so they compare only between sites with like neighbours, and to about 0.03 electron. A positive imbalance makes Vzz more positive, but uneven p orbitals, which aren't counted, often outweigh it.", "The isomer shift is against a source in Pt, from the density at the nucleus by a straight line that is fitted to the measured shifts of 12 sites. It misses those by nearly a fifth of their range, so the shift isn't given as a value."]}, "run_times": {"this_property": ["r²SCAN single point with electric field gradients (9 atoms, 1,944 k-points): 4.4 min on 16 vCPUs (Intel Xeon).", "r²SCAN single point with electric field gradients on a coarser k-mesh as a check (9 atoms, 864 k-points): 2.7 min on 4 vCPUs (Intel Xeon).", "r²SCAN single point (9 atoms, 480 k-points): 16 s on 16 vCPUs (AMD EPYC).", "Together these used 85 vCPU-minutes."]}}